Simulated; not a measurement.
{"formula": "BaMnAsF", "space_group": "P4/nmm", "property": "phonon spectrum", "method": {"name": "harmonic phonons by finite displacements in r²SCAN", "program": "The DFT code for the forces and phonopy 4.13 for the interpolation, with our own scripts for the force constants and sums", "known_error": "In our tests of r²SCAN on magnetic insulators, mostly with a U, the highest optical frequency at Γ, without any longitudinal shift, was typically 1% from the measured one and at worst 35% (17 crystals), and the entropy, which lacks the spins' part, up to 22% too low (4)."}, "notes": ["The force constants are from frozen waves at 8 distinct wavevectors, on a superlattice that is at least 12 Å across.", "The LO–TO splitting is from Born charges and ε∞ found by perturbation theory with PBEsol+U, on the crystal as relaxed in PBEsol+U, with a U of 3.9 eV on Mn, so the longitudinal modes and the highest frequency are less sure than the rest.", "The optical frequencies at Γ are without the shift of the longitudinal modes.", "The sums over the modes are given whether or not the crystal survives to each temperature, and leave out anharmonicity, thermal expansion and the spins' part.", "An instability between the calculated wavevectors could be missed, as could a weak one to a uniform strain.", "The Debye temperature is that of a Debye spectrum with the same mean frequency, and can lie far from the usual one, which rests on the sound waves.", "The dispersion's lines are in the reciprocal axes of the conventional cell, and run from Γ up to the wave that doubles the primitive cell. A point with * is interpolated, which is least sure for the lowest branches, and can make a real mode imaginary. At ζ = 0 the longitudinal modes have their shift for that direction.", "The remaining notes are on the crystal's structure and ground state.", "r²SCAN can choose the wrong magnetic order, or give one to a crystal that really has none."], "caution": "The crystal's structure or ground state is in some doubt; see the notes after the results.", "values": {"has_imaginary_modes": false, "highest_frequency_cm-1": 348, "optical_frequencies_at_gamma_cm-1": [69, 69, 82, 82, 89, 116, 116, 132, 161, 175, 204, 204, 205, 206, 206, 208, 208, 227, 258, 258, 273], "highest_longitudinal_frequency_at_gamma_cm-1": 343, "frequencies_at_zone_boundary_cm-1": {"Z": [42, 42, 43, 43, 62, 64, 90, 90, 116, 116, 148, 161, 171, 205, 205, 205, 206, 206, 208, 208, 240, 258, 258, 348], "X": [69, 69, 69, 69, 94, 94, 96, 96, 131, 131, 156, 156, 182, 182, 205, 205, 217, 217, 222, 222, 233, 233, 261, 261], "R": [69, 69, 72, 72, 90, 90, 94, 94, 133, 133, 157, 157, 183, 183, 205, 205, 214, 214, 225, 225, 233, 233, 261, 261], "M": [83, 83, 91, 91, 105, 105, 117, 117, 133, 133, 155, 155, 166, 166, 188, 188, 197, 197, 212, 212, 228, 228, 291, 291], "A": [85, 85, 92, 92, 105, 105, 116, 116, 133, 133, 155, 155, 166, 166, 188, 188, 197, 197, 212, 212, 228, 228, 291, 291]}, "dispersion_cm-1": {"(ζ, 0, 0)": {"ζ = 0": [0, 0, 0, 69, 74, 82, 82, 89, 116, 116, 132, 161, 175, 204, 205, 206, 206, 208, 208, 227, 255, 258, 258, 273], "ζ = 1/8*": [22, 26, 41, 71, 76, 81, 81, 97, 115, 122, 131, 161, 171, 204, 206, 206, 208, 208, 210, 225, 254, 255, 257, 270], "ζ = 1/4*": [43, 51, 71, 76, 77, 79, 83, 111, 114, 130, 134, 163, 167, 200, 204, 207, 207, 213, 214, 223, 243, 251, 256, 268], "ζ = 3/8*": [59, 67, 72, 75, 80, 84, 100, 104, 127, 129, 146, 164, 171, 193, 204, 206, 212, 216, 220, 222, 232, 243, 258, 264], "ζ = 1/2": [69, 69, 69, 69, 94, 94, 96, 96, 131, 131, 156, 156, 182, 182, 205, 205, 217, 217, 222, 222, 233, 233, 261, 261]}, "(ζ, ζ, 0)": {"ζ = 0": [0, 0, 0, 69, 74, 82, 82, 89, 116, 116, 132, 161, 175, 204, 205, 206, 206, 208, 208, 227, 255, 258, 258, 273], "ζ = 1/8*": [36, 37, 53, 75, 77, 78, 91, 97, 120, 122, 131, 162, 168, 201, 203, 204, 207, 208, 215, 224, 250, 252, 259, 272], "ζ = 1/4": [63, 66, 76, 76, 88, 100, 100, 111, 124, 131, 135, 162, 163, 191, 196, 199, 205, 210, 221, 222, 228, 240, 272, 280], "ζ = 3/8*": [73, 81, 85, 93, 97, 100, 118, 122, 127, 132, 147, 159, 164, 176, 191, 196, 199, 201, 212, 218, 225, 232, 285, 287], "ζ = 1/2": [83, 83, 91, 91, 105, 105, 117, 117, 133, 133, 155, 155, 166, 166, 188, 188, 197, 197, 212, 212, 228, 228, 291, 291]}, "(0, 0, ζ)": {"ζ = 0": [0, 0, 0, 69, 69, 82, 82, 104, 116, 116, 132, 161, 175, 204, 204, 205, 206, 206, 208, 208, 241, 258, 258, 343], "ζ = 1/8*": [11, 11, 16, 66, 66, 84, 84, 100, 116, 116, 135, 161, 174, 204, 204, 205, 206, 206, 208, 208, 241, 258, 258, 344], "ζ = 1/4*": [22, 22, 33, 60, 60, 87, 87, 89, 116, 116, 141, 161, 173, 205, 205, 205, 206, 206, 208, 208, 241, 258, 258, 346], "ζ = 3/8*": [32, 32, 48, 52, 52, 77, 89, 89, 116, 116, 146, 161, 172, 205, 205, 205, 206, 206, 208, 208, 240, 258, 258, 347], "ζ = 1/2": [42, 42, 43, 43, 62, 64, 90, 90, 116, 116, 148, 161, 171, 205, 205, 205, 206, 206, 208, 208, 240, 258, 258, 348]}}, "density_of_states": {"bin_width_cm-1": 20, "percent_of_modes": [0, 1, 3, 10, 13, 7, 9, 4, 8, 7, 18, 9, 4, 4, 2, 0, 0, 0]}, "mean_frequency_cm-1": 160, "mean_frequency_by_element_cm-1": {"Ba": 98, "Mn": 167, "As": 148, "F": 229}, "debye_temperature_of_the_mean_frequency_K": 308, "widest_gap_cm-1": 0, "zero_point_energy_meV_per_atom": 29.8, "vibrational_free_energy_meV_per_atom": {"50 K": 29, "100 K": 25, "200 K": 5, "298 K": -26, "600 K": -164, "1000 K": -406}, "vibrational_entropy_J_per_K_mol_atoms": {"50 K": 3.8, "100 K": 12.0, "200 K": 25.5, "298 K": 34.7, "600 K": 51.6, "1000 K": 64.2}, "isochoric_heat_capacity_J_per_K_mol_atoms": {"50 K": 7.6, "100 K": 16.2, "200 K": 22.0, "298 K": 23.6, "600 K": 24.6, "1000 K": 24.8}, "isochoric_specific_heat_at_298_K_J_per_g_K": 0.329, "mean_on_site_force_constant_N_per_m": {"Ba": 92, "Mn": 99, "As": 109, "F": 61}, "rms_displacement_along_one_axis_at_298_K_Å": {"Ba": 0.094, "Mn": 0.094, "As": 0.09, "F": 0.109}, "rms_displacement_along_one_axis_at_0_K_Å": {"Ba": 0.038, "Mn": 0.046, "As": 0.043, "F": 0.065}, "rms_displacement_by_axis_at_298_K_Å": {"Ba": {"c": 0.096, "perpendicular to c": 0.093}, "Mn": {"c": 0.1, "perpendicular to c": 0.09}, "As": {"c": 0.094, "perpendicular to c": 0.089}, "F": {"c": 0.114, "perpendicular to c": 0.107}}}, "structure": {"origin_choice": 2, "cell": {"a": 4.266, "c": 9.606}, "sites": [["Ba", "2c", 0.25, 0.25, 0.3391], ["Mn", "2a", 0.75, 0.25, 0], ["As", "2c", 0.25, 0.25, 0.8492], ["F", "2b", 0.75, 0.25, 0.5]], "relaxed_in": "r²SCAN", "starting_structure": "a calculated one from the Open Quantum Materials Database"}, "ground_state": {"method": "r²SCAN", "program": "dft", "energy_above_hull_meV_per_atom": 0, "magnetic_order": "antiferromagnetic"}, "notes_on_the_results": {"notes": ["The zone's boundary is listed only where a wave doubles the cell. The softest mode there has 48% of its kinetic energy on As, 39% on Mn and 13% on Ba, and moves the atoms mostly perpendicular to c.", "The spectrum has no gap wider than 6 cm⁻¹.", "The forces are those of its calculated antiferromagnetic order at 0 K.", "The remaining notes are on the crystal's structure and ground state.", "Without a U, the gap in r²SCAN of a compound with moments on an open d shell can be several times too narrow."]}, "run_times": {"this_property": ["r²SCAN single point (8 atoms, 128 k-points, spin-polarised): 31 s on 4 vCPUs (AMD EPYC).", "r²SCAN single point, 32 runs (spin-polarised): from 14 s (8 atoms, 128 k-points) to 1.8 min (32 atoms, 32 k-points) on 16 vCPUs (AMD EPYC), summing to 20 min.", "PBEsol+U single point, 2 runs (8 atoms, spin-polarised): 11 s (64 k-points) and 21 s (216 k-points) on 4 vCPUs (AMD EPYC).", "PBEsol+U relaxation (8 atoms, 64 k-points, spin-polarised, 6 steps): 19 s on 4 vCPUs (AMD EPYC).", "PBEsol+U single point with band energies, 2 runs (8 atoms, 216 k-points, spin-polarised): 17 s (bands at 3 k-points) and 31 s (bands at 58 k-points) on 4 vCPUs (AMD EPYC).", "PBEsol+U DFPT permittivity and Born charges with their ground state (8 atoms, 128 k-points, 128-point k-mesh for the field's response in a reduced basis, 576-point k-mesh for the sum of the electric susceptibility, spin-polarised): 2.4 min on 16 vCPUs (AMD EPYC).", "phonopy, phonon spectrum and thermal properties from given force constants (8 atoms): 1 s on 4 vCPUs (Intel Xeon).", "phonopy, phonon density of states from given force constants (8 atoms): 1 s on 4 vCPUs (Intel Xeon).", "phonopy, phonon dispersion from given force constants (8 atoms): 2 s on 4 vCPUs (Intel Xeon).", "Together these used 6.1 vCPU-hours."]}}